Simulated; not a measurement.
{"formula": "HfTi2Al", "space_group": "P4/mmm", "property": "magnetic ground state among collinear orders", "method": {"name": "r²SCAN", "program": "dft", "known_error": "On metals with no moment on V to Ni or in an f shell in our tests, it told rightly whether a magnet has a net moment or is an antiferromagnet in 4 of 7, gave moments to 7 of 18 that have no magnetic order, and made weak magnets' moments several times too large. Its competing phases and elements may have used any of our builds. Put on one zero, their energies agreed within 0.13 meV per atom in nine of ten, but about one magnetic run in fifty ended in another state."}, "notes": ["The moments are spins alone, and a site's is that within a sphere whose radius is about 0.4 of its atom's shortest bond.", "The values with spin–orbit coupling rest on a further run, with no atom moved and the spins started along c. All the others leave it out.", "r²SCAN can give a metal moments that are too large, or that the real one lacks, and can choose the wrong order."], "caution": "Some of these results are doubtful; see the notes after them.", "values": {"magnetic_order": "antiferromagnetic", "kind_of_order_is_decided_in_this_method": true, "net_moment_μB_per_formula_unit": 0.0, "site_moments_μB": {"Ti": [0.64, -0.64]}, "with_spin_orbit": {"sizes_of_spin_moments_μB": {"Ti": 0.66}}, "without_it_on_the_same_k_points": {"sizes_of_spin_moments_μB": {"Ti": 0.66}}, "list_of_orders": [{"order": "the ground state's order (spins opposed in all of the Ti–Ti pairs at 2.93 Å and 1/3 at 4.14 Å)", "energy_meV_per_magnetic_atom": -12.5}, {"order": "spins opposed in none of the Ti–Ti pairs at 2.93 Å and 1/3 at 4.14 Å (0.5 μB on Ti)", "energy_meV_per_magnetic_atom": -2.1}, {"order": "spins opposed in half of the Ti–Ti pairs at 2.93 Å and 2/3 at 4.14 Å (0.4 μB on Ti)", "energy_meV_per_magnetic_atom": -1.9}, {"order": "no moments", "energy_meV_per_magnetic_atom": 0}]}, "structure": {"cell": {"a": 4.166, "c": 4.126}, "sites": [["Hf", "1a", 0, 0, 0], ["Ti", "2e", 0, 0.5, 0.5], ["Al", "1c", 0.5, 0.5, 0]], "relaxed_in": "r²SCAN", "starting_structure": "a calculated one from the Alexandria database"}, "ground_state": {"method": "r²SCAN", "program": "dft", "energy_above_hull_meV_per_atom": 35}, "notes_on_the_results": {"notes": ["By their coarse meshes of k-points, the list's energies can be several meV off.", "Another structure of this formula, one from OQMD in space group Cmcm, lies 21 meV per atom below the crystal.", "Spins are opposed in all of the Ti–Ti pairs at 2.95 Å and in all at 4.13 Å.", "This is the lowest state found from nine collinear starts. The list's distances and energies, per Ti, are from rougher runs with fewer k-points, on the structure relaxed from parallel spins. With the two compared states relaxed and with the full k-points, this state lies 13.8 meV per Ti below the state without moments."]}}